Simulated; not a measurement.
{"material": "amorphous La₀.₈Sc₀.₂O₁.₅ on monolayer MoS₂", "family": "amorphous insulators on monolayer channels", "design": {"channel": "MoS2", "host": "La", "guest": "Sc", "share": 0.2, "nitrogen": 0}, "what": "one cell of amorphous La₀.₈Sc₀.₂O₁.₅", "formula": "La32Sc8O60", "method": "Quenched from the melt with the learned potential PET-MAD, which also gave the vibrations, and relaxed with its cell in r²SCAN (our DFT code). The gap with vibrations is from one snapshot, so its difference from the gap at rest is noisy. A gap is at Γ. It passes over one filled level for every 20 anions, and up to as many empty ones that are spread over fewer than ten atoms. The optical permittivity is from r²SCAN in VASP.", "check_against_measurements": {"summary": "This method failed its check, against 20 barriers for holes by photoemission on MoS₂ and WS₂ of one or more layers. A change of insulator was 1.31 eV off (root mean square), where 0.5 was allowed and predicting no change gives 1.28. The values were 1.0 eV off, and the worst, one each of TiO₂ and ZnO, 2.5 eV. Three changes of channel on silica were 0.95 eV off, against 0.57. Six conduction edges by internal photoemission were from 0.4 eV too low to 1.4 eV too high. These figures are from before hydrogen was tethered to the anions in the melt. The channel's gap, which the barrier for electrons subtracts, is unchecked, as are the density, the permittivity and the bonds.", "properties": {}}, "caveats": ["By our own rule, a cell is partly crystallised if its cations' strongest Bragg peak is over half a perfect crystal's. Glassy ones have 0.15 to 0.4 of it, and some lie between.", "The hybrid's gaps of these glasses can miss those of real films by about 2 eV either way. Silica's is 9.9 eV against a measured 8.9 (Afanas'ev and Stesmans, 2000)."], "quench_ps": 13.8, "partly_crystallised": false, "density_g_cm3": 5.815, "optical_permittivity_zz": 4.236, "gap_ev": {"r2scan": 3.884, "hse06": 4.909, "dielectric_dependent_pbe0": 5.526, "dielectric_dependent_pbe0_with_vibrations": 5.346}, "cations": {"La": {"anions_around": 6.531, "median_bond_angstrom": 2.469}, "Sc": {"anions_around": 5.375, "median_bond_angstrom": 2.088}}, "largest_force_left_ev_angstrom": 0.028, "structure_from_learned_potential": {"lattice_angstrom": [[11.831, 0.0, 0.0], [0.0, 11.831, 0.0], [0.0, 0.0, 11.831]], "sites_fractional": [["O", 0.8349, 0.6354, 0.9776], ["La", 0.4831, 0.594, 0.7675], ["O", 0.184, 0.1503, 0.7359], ["O", 0.5364, 0.0738, 0.8307], ["La", 0.0917, 0.3568, 0.395], ["La", 0.4212, 0.4602, 0.3638], ["O", 0.9893, 0.6655, 0.48], ["La", 0.6769, 0.7547, 0.9691], ["O", 0.4129, 0.9089, 0.0127], ["O", 0.5325, 0.8932, 0.307], ["La", 0.3503, 0.8874, 0.3812], ["O", 0.257, 0.588, 0.6853], ["Sc", 0.0847, 0.8306, 0.5283], ["O", 0.0495, 0.384, 0.656], ["O", 0.0549, 0.6812, 0.1013], ["La", 0.1435, 0.6506, 0.3202], ["La", 0.9928, 0.0576, 0.3911], ["La", 0.2638, 0.027, 0.9317], ["O", 0.8921, 0.3615, 0.9269], ["La", 0.2776, 0.3778, 0.6614], ["O", 0.2327, 0.5164, 0.4494], ["O", 0.3548, 0.512, 0.1327], ["Sc", 0.7559, 0.2862, 0.0071], ["La", 0.2627, 0.2132, 0.1819], ["O", 0.7345, 0.4183, 0.6275], ["O", 0.1591, 0.986, 0.5283], ["O", 0.4259, 0.0129, 0.5234], ["O", 0.9227, 0.8998, 0.5337], ["O", 0.861, 0.6183, 0.6905], ["Sc", 0.3386, 0.6392, 0.5383], ["Sc", 0.2583, 0.766, 0.7717], ["O", 0.0667, 0.4863, 0.2485], ["La", 0.5664, 0.3225, 0.6199], ["O", 0.8304, 0.344, 0.1542], ["O", 0.0367, 0.2009, 0.5041], ["O", 0.7296, 0.7427, 0.481], ["O", 0.4523, 0.4875, 0.5601], ["O", 0.7834, 0.9041, 0.3072], ["O", 0.4033, 0.7484, 0.662], ["La", 0.9081, 0.5364, 0.1504], ["La", 0.6141, 0.714, 0.308], ["La", 0.3575, 0.741, 0.0671], ["La", 0.4904, 0.2499, 0.9018], ["O", 0.3783, 0.0785, 0.2893], ["O", 0.9473, 0.0173, 0.1859], ["O", 0.0427, 0.8444, 0.342], ["La", 0.8802, 0.2629, 0.5881], ["O", 0.2543, 0.8001, 0.225], ["La", 0.5086, 0.0236, 0.1385], ["La", 0.791, 0.4908, 0.824], ["O", 0.5549, 0.6941, 0.1139], ["O", 0.181, 0.048, 0.1137], ["O", 0.3715, 0.2179, 0.5934], ["O", 0.6835, 0.2645, 0.8451], ["O", 0.463, 0.3905, 0.7638], ["O", 0.2426, 0.3737, 0.8462], ["O", 0.6186, 0.7694, 0.782], ["La", 0.0627, 0.2822, 0.8382], ["La", 0.5449, 0.4936, 0.092], ["O", 0.8049, 0.1287, 0.0253], ["O", 0.801, 0.1496, 0.4409], ["O", 0.0768, 0.2057, 0.2724], ["La", 0.9991, 0.7313, 0.912], ["O", 0.4353, 0.6703, 0.3915], ["O", 0.9, 0.1401, 0.7398], ["Sc", 0.2751, 0.0666, 0.6245], ["O", 0.3035, 0.296, 0.3626], ["La", 0.0902, 0.883, 0.1458], ["Sc", 0.4078, 0.1753, 0.4281], ["O", 0.8762, 0.3901, 0.4156], ["Sc", 0.7801, 0.0072, 0.1619], ["O", 0.5952, 0.3062, 0.0661], ["O", 0.0592, 0.09, 0.9179], ["O", 0.2275, 0.7536, 0.4784], ["La", 0.8089, 0.5528, 0.4913], ["O", 0.0951, 0.7854, 0.7025], ["O", 0.6805, 0.931, 0.0516], ["La", 0.2022, 0.4922, 0.9912], ["O", 0.3854, 0.1534, 0.0373], ["La", 0.7409, 0.0644, 0.8403], ["O", 0.2976, 0.9407, 0.7441], ["O", 0.1806, 0.8351, 0.933], ["O", 0.5441, 0.2749, 0.4243], ["O", 0.6174, 0.5481, 0.9108], ["O", 0.1375, 0.3153, 0.0414], ["La", 0.9959, 0.1831, 0.0911], ["La", 0.0309, 0.0003, 0.7474], ["La", 0.0619, 0.5788, 0.6568], ["La", 0.6679, 0.003, 0.4312], ["O", 0.6803, 0.9766, 0.6374], ["La", 0.7202, 0.2943, 0.3061], ["O", 0.8741, 0.89, 0.8292], ["O", 0.6686, 0.1047, 0.2452], ["O", 0.0611, 0.5609, 0.8601], ["O", 0.6083, 0.4906, 0.2841], ["Sc", 0.881, 0.7886, 0.3842], ["La", 0.5015, 0.9218, 0.7058], ["O", 0.8284, 0.6495, 0.2913], ["La", 0.789, 0.808, 0.6639], ["O", 0.3444, 0.657, 0.8898]]}, "structure_after_r2scan": {"lattice_angstrom": [[12.199, 0.113, -0.265], [0.113, 12.193, 0.151], [-0.265, 0.151, 11.075]], "sites_fractional": [["O", 0.8372, 0.6442, 0.9815], ["La", 0.5029, 0.6116, 0.7512], ["O", 0.1834, 0.1236, 0.771], ["O", 0.5254, 0.041, 0.8634], ["La", 0.0739, 0.3652, 0.3957], ["La", 0.3972, 0.4669, 0.3273], ["O", 0.0064, 0.6659, 0.4819], ["La", 0.6778, 0.7487, 0.9875], ["O", 0.3873, 0.913, 0.0974], ["O", 0.5392, 0.8951, 0.3285], ["La", 0.3414, 0.9111, 0.346], ["O", 0.292, 0.6219, 0.693], ["Sc", 0.0846, 0.8279, 0.5312], ["O", 0.9899, 0.4215, 0.6164], ["O", 0.0206, 0.7085, 0.1309], ["La", 0.1333, 0.6583, 0.3159], ["La", 0.0059, 0.0679, 0.394], ["La", 0.2674, 0.0023, 0.9416], ["O", 0.8973, 0.3269, 0.9008], ["La", 0.31, 0.4003, 0.6312], ["O", 0.224, 0.5185, 0.4637], ["O", 0.3561, 0.507, 0.1087], ["Sc", 0.7357, 0.2852, 0.9632], ["La", 0.2565, 0.1916, 0.2029], ["O", 0.7472, 0.4336, 0.6279], ["O", 0.1346, 0.9879, 0.5564], ["O", 0.3933, 0.0184, 0.5272], ["O", 0.9227, 0.8932, 0.5489], ["O", 0.8878, 0.6342, 0.7042], ["Sc", 0.3474, 0.6575, 0.5164], ["Sc", 0.2639, 0.7682, 0.7861], ["O", 0.0873, 0.4825, 0.2104], ["La", 0.5865, 0.3492, 0.6277], ["O", 0.7597, 0.3996, 0.0997], ["O", 0.0395, 0.215, 0.534], ["O", 0.7436, 0.7279, 0.4895], ["O", 0.4573, 0.4978, 0.5423], ["O", 0.7801, 0.9127, 0.3114], ["O", 0.47, 0.7453, 0.5858], ["La", 0.8952, 0.5419, 0.1627], ["La", 0.5965, 0.7211, 0.339], ["La", 0.3664, 0.7253, 0.0859], ["La", 0.4622, 0.2231, 0.8655], ["O", 0.4149, 0.1035, 0.2916], ["O", 0.9442, 0.0327, 0.1872], ["O", 0.0304, 0.8517, 0.348], ["La", 0.8647, 0.2573, 0.5924], ["O", 0.2355, 0.785, 0.2184], ["La", 0.5173, 0.0429, 0.1187], ["La", 0.8284, 0.5038, 0.8333], ["O", 0.5639, 0.6716, 0.1278], ["O", 0.1929, 0.0236, 0.2563], ["O", 0.375, 0.2144, 0.6343], ["O", 0.6642, 0.2392, 0.7978], ["O", 0.4601, 0.4059, 0.777], ["O", 0.1943, 0.4134, 0.7883], ["O", 0.6318, 0.7756, 0.7876], ["La", 0.0714, 0.2813, 0.7928], ["La", 0.5589, 0.4728, 0.0643], ["O", 0.7943, 0.1435, 0.0246], ["O", 0.8216, 0.1539, 0.4308], ["O", 0.064, 0.2232, 0.2644], ["La", 0.9992, 0.7334, 0.921], ["O", 0.4079, 0.6596, 0.3411], ["O", 0.9015, 0.1285, 0.7486], ["Sc", 0.264, 0.0615, 0.6331], ["O", 0.3101, 0.294, 0.3845], ["La", 0.0849, 0.8959, 0.1482], ["Sc", 0.4226, 0.1746, 0.4563], ["O", 0.8759, 0.406, 0.3613], ["Sc", 0.7827, 0.0135, 0.1617], ["O", 0.5767, 0.282, 0.0252], ["O", 0.0792, 0.0295, 0.9739], ["O", 0.2321, 0.772, 0.4764], ["La", 0.8435, 0.5522, 0.4982], ["O", 0.0994, 0.7766, 0.7151], ["O", 0.6916, 0.9364, 0.0383], ["La", 0.1783, 0.4648, 0.0143], ["O", 0.3615, 0.1486, 0.0276], ["La", 0.7277, 0.0432, 0.8426], ["O", 0.303, 0.9289, 0.7477], ["O", 0.2005, 0.7978, 0.9476], ["O", 0.5805, 0.2213, 0.4693], ["O", 0.6418, 0.545, 0.8918], ["O", 0.1414, 0.2855, 0.0088], ["La", 0.9862, 0.1824, 0.0644], ["La", 0.021, 0.9901, 0.7493], ["La", 0.0886, 0.5761, 0.6736], ["La", 0.6682, 0.0252, 0.4329], ["O", 0.6709, 0.9758, 0.6437], ["La", 0.714, 0.2963, 0.2846], ["O", 0.8795, 0.8892, 0.842], ["O", 0.6709, 0.1119, 0.2356], ["O", 0.0419, 0.5531, 0.8903], ["O", 0.5757, 0.4304, 0.2763], ["Sc", 0.8756, 0.7954, 0.3832], ["La", 0.4978, 0.9062, 0.7003], ["O", 0.8207, 0.6561, 0.2914], ["La", 0.79, 0.805, 0.6708], ["O", 0.4138, 0.7319, 0.8743]]}, "run_times": ["r²SCAN and HSE06 on the channel in our DFT code, 2 runs (3 to 12 atoms): 8 to 30 s each on 16 vCPUs (AMD EPYC, Intel Xeon).", "melt, quench and vibrations of the glass with PET-MAD, 6 runs (100 atoms): 1,864 to 2,225 s each on 4 vCPUs (AMD EPYC).", "r²SCAN relaxation of the glass in our DFT code, 6 runs (100 atoms): 293 to 573 s each on 16 vCPUs (AMD EPYC, Intel Xeon).", "levels of the glass in our DFT code, once with HSE06 and twice with dielectric-dependent PBE0, 6 runs (100 atoms): 297 to 589 s each on 16 vCPUs (AMD EPYC, Intel Xeon).", "melt and quench of the film with PET-MAD, 16 runs (112 atoms): 805 to 1,923 s each on 4 vCPUs (AMD EPYC, Intel Xeon).", "relaxation of the sheet on the film with PET-MAD and D3, 16 runs (148 atoms): 328 to 541 s each on 4 vCPUs (AMD EPYC).", "r²SCAN+rVV10 relaxation of the stack in our DFT code, 15 runs (148 atoms): 87 to 281 s each on 16 vCPUs (AMD EPYC, Intel Xeon).", "r²SCAN+rVV10 relaxation of the stack in our DFT code, with no result as it stopped with an error, 2 runs: 368 to 501 s each on 16 vCPUs (AMD EPYC, Intel Xeon)."]}